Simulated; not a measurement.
{"formula": "PbTeS3", "space_group": "Pnma", "property": "relaxed structure and formation energy", "method": {"name": "r²SCAN+rVV10", "program": "dft"}, "notes": ["A learned potential took the relaxation's first steps, and DFT finished it. No distortion of lower symmetry was looked for, except any that an order of spins or orbitals brings, so the crystal may be unstable against one.", "The values with spin–orbit coupling rest on a further run, with no atom moved. All the others leave it out. In our tests on four compounds of Pb, formation energies lay 0.12 eV per atom below measured enthalpies on average without the coupling, and 0.03 below with it.", "The hull is built from a list of measured and predicted phases of these elements, in the same method. Most of those were relaxed by a learned potential and then loosely by DFT, which in a few left the potential's cell as it was.", "Without spin–orbit coupling, which lowers free atoms of Tl, Pb, Bi and Po, the cohesive energy is too high.", "A label such as S1 counts that element's sites, in the structure's order.", "The formation energy is relative to fcc Pb, trigonal Te and orthorhombic S₈.", "Without spin–orbit coupling, a narrow gap in r²SCAN+rVV10 of a compound of Sb, Te, Hg or Tl can be too wide as well as too narrow.", "With spin–orbit coupling a gap in r²SCAN+rVV10 is usually too narrow, so it needn't be nearer the real one than the gap without."], "caution": "Some of these results are doubtful; see the notes after them.", "structure": {"cell": {"a": 8.871, "b": 3.918, "c": 14.145}, "sites": [["Pb", "4c", 0.029, 0.25, 0.1642], ["Te", "4c", 0.3315, 0.25, 0.9363], ["S", "4c", -0.0107, 0.25, 0.3757], ["S", "4c", 0.1935, 0.25, 0.7862], ["S", "4c", 0.3453, 0.25, 0.5052]], "relaxed_in": "r²SCAN+rVV10", "before_relaxation": {"source": "a calculated one from the Alexandria database", "space_group": "Pnma", "cell": {"a": 9.352, "b": 3.945, "c": 14.169}, "sites": [["Pb", "4c", 0.009, 0.25, 0.1614], ["Te", "4c", 0.329, 0.25, 0.9403], ["S", "4c", 0.0008, 0.25, 0.38], ["S", "4c", 0.1974, 0.25, 0.788], ["S", "4c", 0.3419, 0.25, 0.5092]]}}, "values": {"formation_energy_eV_per_atom": -0.256, "energy_above_hull_meV_per_atom": 17, "cohesive_energy_eV_per_atom": 3.22, "band_gap_eV": 0.68, "gap_is_direct": false, "least_direct_gap_eV": 0.77, "density_g_per_cm3": 5.82, "volume_Å3_per_atom": 24.58, "magnetic_order": "none", "formation_energy_with_spin_orbit_eV_per_atom": -0.2, "band_gap_with_spin_orbit_eV": 0.56, "least_direct_gap_with_spin_orbit_eV": 0.67, "dimensions_of_bonding": 3, "is_polar": false, "nearest_neighbours_Å": {"Te–S": 2.45, "Pb–S": 2.87}, "neighbours": {"Pb": "6 S at 2.87 to 3.18 Å [2 more S at 3.59 Å]", "Te": "6 S at 2.45 to 3.01 Å", "S1": "3 Te (2 at 2.66 and 1 at 3.01 Å, the nearest two 95° apart) and 1 Pb at 3.01 Å", "S2": "1 Te at 2.45 Å and 2 Pb at 2.87 Å", "S3": "2 Te at 2.69 Å and 3 Pb (1 at 2.90 and 2 at 3.18 Å)"}, "shortest_distances_of_other_pairs_Å": {"Pb–Pb": 3.92}, "lowest_mixture_of_other_formulas": [{"formula": "PbS", "space_group": "Fm-3m", "share_of_atoms": 0.4, "formation_energy_eV_per_atom": -0.671, "structure_is_from": "the Materials Project"}, {"formula": "S", "share_of_atoms": 0.4}, {"formula": "Te", "share_of_atoms": 0.2}], "energy_above_that_mixture_meV_per_atom": 12}, "notes_on_the_results": {"notes": ["With a gap as narrow as this crystal's, r²SCAN+rVV10 can put the wrong valley lowest, as it does in Ge.", "Through its 6 S, Pb shares edges with 4 Pb and 3 Te, and corners with 5 Te. Through its 6 S, Te shares edges with 3 Pb and 4 Te, and corners with 5 Pb.", "The crystal lies 17 meV per atom above another structure of this formula, one from our own calculations in space group P2_12_12_1. That structure has a formation energy of −0.273 eV per atom and 25.2 Å³ per atom, and is listed with 20 atoms in its primitive cell. On its own mesh of k-points, that structure's gap is 1.5 eV in r²SCAN+rVV10.", "No moments survive from a start with parallel spins.", "The band gap is indirect, from a point near k = (0, 0.25, 0.44) to a point near k = (0.47, 0, 0). The least direct gap lies at a point near k = (0.43, 0, 0). Here k is in the reciprocal axes of the conventional cell.", "Spin–orbit coupling changes the gap by at most a third, and on average narrows the direct gaps by under a third of the least one, so the bands are taken not to be inverted by it."], "on_the_method": {"known_error": "On compounds with a large volume per atom in our tests, it missed measured formation enthalpies by 0.06 eV per atom and volumes by 1.7% on average. Its competing phases and elements may have used any of our builds. Put on one zero, their energies agreed within 0.13 meV per atom in nine of ten, but about one magnetic run in fifty ended in another state."}}, "run_times": {"relaxation_and_ground_state": ["The learned potential PET-MAD, first guess at the structure, which DFT may not use (20 atoms): 13 s on 4 vCPUs (AMD EPYC).", "r²SCAN+rVV10 single point, 2 runs (20 atoms): 14 s (30 k-points) and 47 s (20 k-points, spin-polarised) on 4 vCPUs (Intel Xeon).", "r²SCAN+rVV10 relaxation, 2 runs (20 atoms): 8 s (84 k-points, 4 steps) and 25 s (32 k-points, 11 steps) on 16 vCPUs.", "r²SCAN+rVV10 single point with band energies, 3 runs (20 atoms, 48 k-points): from 4 s (bands at 7 k-points) to 20 s (bands at 86 k-points) on 16 vCPUs, summing to 30 s.", "r²SCAN+rVV10+SOC single point with band energies, 2 runs (20 atoms, 30 k-points): 15 s (with a search for the band edges over many further k-points) and 37 s (bands at 15 k-points) on 16 vCPUs.", "Together these used 36 vCPU-minutes."]}}